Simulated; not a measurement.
{"formula": "Ti3GaCN", "space_group": "P-3m1", "property": "optical response and colour of a metal", "method": {"name": "r²SCAN", "program": "dft", "known_error": "In our tests on 21 metals, its reflectance near 633 nm missed the measured one by 4 percentage points in the median, but by 19 to 28 in copper, TiN and AuAl₂, and in an earlier test by 38 in VN."}, "notes": ["The spectrum is that of independent particles, without local fields or spin–orbit coupling. The free electrons' damping isn't calculated, but taken as 0.1 eV. The transitions between bands are smeared by 0.1 eV, and their lifetimes, which would smooth peaks and dips, are left out.", "A reflectance is a flat surface's at normal incidence, and the colour is that of its mirror reflection in daylight. They and ε are means over polarisations. The film is free-standing and has that mean ε, and the sunlight is AM1.5G. The sphere is far smaller than the wavelength, and a value for a range is a mean over photon energy.", "The lowest plasmon is taken as the first energy at which ε₁ rises through zero with an ε₂ under 2, or under 5 if that zero is sharp. The strongest peak of energy loss can lie far higher. Over 8 eV ε₁ often grazes zero, so the plasmon can be many eV wide, and another zero could have counted. Its energy hasn't been tested against measurement."], "values": {"unscreened_plasma_energy_of_free_electrons_eV": 2.61, "least_unscreened_plasma_energy_over_polarisations_eV": 1.45, "polarisation_of_plasmon_and_onset": "across c", "lowest_plasmon_eV": 16.29, "interband_onset_eV": null, "reflectance_percent": {"450 nm": 51, "550 nm": 53, "633 nm": 53, "650 nm": 53}, "permittivity_at_633_nm": {"ε1": 2.1, "ε2": 21}, "interband_ε2": {"0.5 eV": 59, "0.75 eV": 42, "1 eV": 36, "1.25 eV": 31, "1.5 eV": 27, "2 eV": 21, "3 eV": 12, "5 eV": 11}, "colour_CIELAB": {"L*": 78, "a*": -1, "b*": 3, "C*": 3}, "sunlight_absorbed_by_an_opaque_piece_percent": 44, "daylight_through_a_10_nm_film_percent": 22, "width_of_hyperbolic_range_eV": 0.0, "absorption_of_a_small_sphere_in_water_um2_per_um3": {"400 to 700 nm": 15, "700 to 1350 nm": 4.9}, "mean_interband_ε2_from_800_to_2500_nm": 37}, "structure": {"cell": {"a": 3.05, "c": 18.082}, "sites": [["Ti", "1a", 0, 0, 0], ["Ti", "1b", 0, 0, 0.5], ["Ti", "2d", "1/3", "2/3", 0.1279], ["Ti", "2d", "1/3", "2/3", 0.3687], ["Ga", "2c", 0, 0, 0.2473], ["C", "2d", "1/3", "2/3", 0.5716], ["N", "2d", "1/3", "2/3", 0.9313]], "relaxed_in": "r²SCAN", "starting_structure": "a calculated one from the Open Quantum Materials Database"}, "ground_state": {"method": "r²SCAN", "program": "dft", "energy_above_hull_meV_per_atom": 14, "magnetic_order": "none"}, "notes_on_the_results": {"notes": ["The free electrons' plasma energy is 2.61 eV (3.0 across c and 1.4 along c). The plasmon is given for light polarised across c, where the crystal conducts best. That polarisation's ε₁ first rises through zero at 0.79 eV, but with an ε₂ of 43 that is too damped to count as a plasmon. The lowest zero that is sharp, or has little loss, is the plasmon at 16.29 eV.", "Up to 8 eV, the mean ε₂ of the transitions between bands has a local peak of 8.0 at 7.2 eV. For light polarised across c, the ε₂ of the transitions between bands is already over 1 at 0.3 eV, the lowest energy that is looked at, so no onset is given. A clear window, in which it stays under 1 just above the plasmon, is looked for only where the plasmon lies under 5 eV.", "At 633 nm, depending on the polarisation, it reflects 54% across c and 51% along c, a contrast of 3 points.", "The absorption of a small sphere of it in water has no strong, clear peak between 0.5 and 5 eV, but rises to 41 μm² per μm³ by 5 eV. The sphere's plasmon needs ε₁ near −3.5 and a small ε₂.", "From 2.94 eV to 3.26 eV, ε₁ is negative for one polarisation and positive for another, and that is the widest of several such stretches. But to count as hyperbolic it has to be larger in size than ε₂ in both, and no such range is 0.05 eV wide. Within that stretch it comes nearest at 3.00 eV, where ε is 0.57 + 12i across c and −0.55 + 12i along c."]}, "run_times": {"this_property": ["r²SCAN single point with independent-particle optics (12 atoms, 450 k-points, 136 bands, k·p interpolation between the k-points): 1.9 min on 4 vCPUs (AMD EPYC)."]}}